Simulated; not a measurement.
{"material": "A free film of cubic (fluorite, Fm-3m) CeO2 with (111) faces, 6 layers of cations thick, in a 1×2 cell, at its crystal's own lattice, bare, doped with 1 × (2 Gd for Ce and 1 O vacancy) in the cell", "series": ["A free film of cubic (fluorite, Fm-3m) CeO2 with (111) faces, 6 layers of cations thick, in a 1×2 cell, at its crystal's own lattice, bare, doped with 1 × (a dopant's neutral group) in the cell. What changes is the dopant."], "method": "Plane-wave PAW DFT in VASP 6.6.1, with static nuclei and a 600 eV cutoff, on a neutral periodic film of Ce46Gd2O95 with 14 Å of vacuum and a dipole correction. It was cut from the crystal's r²SCAN+rVV10 structure (indexed on a cell of 5.427, 5.427 and 5.427 Å at 90.0°, 90.0° and 90.0°), with a face of 7.675 × 15.349 Å at 60.0°. The 4f shell of Gd is held in the core. Energies are on a 1×1 k-mesh that is shifted off Γ. Levels are on a 2×1 one with Γ, which can miss a band's edge, and so are HSE06's energies, as differences from r²SCAN+rVV10's. One-shot HSE06 is HSE06's energy and levels on r²SCAN+rVV10's orbitals, without self-consistency. There is no vibrational energy, substrate or electrode. The cell has 48 cation sites, 8 in each layer, so the dopants aren't dilute. At each depth the learned potential PET-MAD, with an electrostatic term of ours, searched their sites and surroundings, from the undoped film's r²SCAN+rVV10 structure. The dopants stay in the named layers of cations, or for an anion beside them, and anything that only balances their charge may lie about a layer further. The middle is only 2 layers under a face's, so it isn't the bulk. It is both central layers, which dopants may share, so the sign of the vacuum's step there can depend on which the search took. r²SCAN+rVV10 relaxed the lowest few, with every atom free and steps from PET-MAD, and the other functionals' values are single points on the lowest that keeps the phase, or failing that the lowest. For the solution energy the undoped film takes up 2 cations of bixbyite Gd2O3 and gives off 2 cations of fluorite CeO2. By our own mark, a doped film keeps its phase if the bonds of the half of its cations that lie furthest from the dopants are, as vectors, within 0.16 Å of the undoped film's on average.", "known_errors": ["r²SCAN+rVV10's segregation energies, against 4 estimated from annealed surfaces (Y in ZrO2 and Al2O3, Ca in MgO and Mg in Al2O3): 143% off on average (our mark is 50%), and 3 are too large in size; 4 of 4 have the right sign. This missed our marks. Their trends across dopants, and the solution energies, are unchecked.", "The crystals' ionisation energies in HSE06, one-shot or self-consistent, against 9 from photoemission on oxides and GaN: 7% off on average (our mark is 10%), and 3 are too large in size; the changes between them are 71% off (mark 50%), and 24 of 27 go the right way. This missed our marks.", "A search with twice the effort, from another seed, found a lower form, by over 0.05 eV a cell, in 3 of 35 of the dopants' depths that keep their phase. The largest gain was 1.05 eV a cell, or 70% of their mean solution energy.", "In PBEsol, Quantum ESPRESSO's energies for each area differ from VASP's by 1.1% on average, in 82 of our bare films.", "On average over the 20 of our bare CeO2 films that had both, one-shot HSE06 differs from self-consistent HSE06 by 1.1% in the energy for each area, -0.05 eV (-0.7%) in the ionisation energy and +1.02 eV (+32.1%) in the gap.", "A dopant's own empty level may be further off. One-shot gaps are wider than self-consistent ones by 10% in TiO2, 32% in CeO2, and within 5% of them in our other compounds that had both.", "A doped film often has several nearly tied forms, and which is lowest can change the vacuum's step by 1 eV, or as much as its whole size."], "thickness_at_the_crystal's_density_nm": 1.88, "segregation_energy_eV_per_Gd": {"about": "The film's energy with the dopants there, over that with them in its middle.", "in the top layer": {"r²SCAN+rVV10": -0.096, "r²SCAN": -0.044, "PBEsol": -0.1, "LDA": -0.187, "one-shot HSE06": -0.107, "methods_agree_on_the_sign": "yes"}, "in the second layer": {"r²SCAN+rVV10": -0.159, "r²SCAN": -0.146, "PBEsol": -0.157, "LDA": -0.179, "one-shot HSE06": -0.236, "methods_agree_on_the_sign": "yes"}}, "about_the_edges": "Against the vacuum beside each face. The film's own edges are its last filled and first empty levels, wherever in the film they lie.", "the_undoped_film's_own_edges_eV": {"r²SCAN+rVV10": {"top": {"ionisation_energy": 6.62, "electron_affinity": 4.48}, "bottom": {"ionisation_energy": 6.62, "electron_affinity": 4.48}, "gap": 2.13}, "one-shot HSE06": {"top": {"ionisation_energy": 7.17, "electron_affinity": 2.76}, "bottom": {"ionisation_energy": 7.17, "electron_affinity": 2.76}, "gap": 4.41}}, "about_the_sites": "Coordinations are Hoppe's effective ones, with their weighted bond lengths, and charges are Bader's. A vacancy's place is the undoped film's O site that is left over when the others are paired with the doped film's anions. Those often move so that two or more sites share the vacancy, and another of them, a few Å away, could then as well have been given.", "with_the_dopants": {"in the top layer": {"search": "PET-MAD relaxed 797 starts, of which 0 left the phase, and r²SCAN+rVV10 relaxed 3. Of PET-MAD's starts, 1 came from the forms that like dopants or hosts take. The others ended +0.01 and +0.01 eV from this one.", "r²SCAN+rVV10_change_in_the_bonds_far_from_them_A": 0.0, "that_change_in_each_layer_from_the_top_A": [0.26, 0.06, 0.02, 0.01, 0.0, 0.0], "solution_energy_eV_per_Gd": {"r²SCAN+rVV10": 0.204, "r²SCAN": 0.236, "PBEsol": 0.187, "LDA": 0.129, "one-shot HSE06": 0.172, "methods_agree_on_the_sign": "yes"}, "change_from_the_undoped_film_in_the_top's_vacuum_over_the_bottom's_eV": {"r²SCAN+rVV10": -0.31, "r²SCAN": -0.31, "PBEsol": -0.3, "LDA": -0.3}, "the_film's_own_edges_eV": {"r²SCAN+rVV10": {"top": {"ionisation_energy": 6.22, "electron_affinity": 4.18}, "bottom": {"ionisation_energy": 6.53, "electron_affinity": 4.49}, "gap": 2.04}, "one-shot HSE06": {"top": {"ionisation_energy": 6.82, "electron_affinity": 2.45}, "bottom": {"ionisation_energy": 7.13, "electron_affinity": 2.76}, "gap": 4.37}}, "r²SCAN+rVV10_sites": [{"what": "Gd", "depth_under_the_top_layer_A": 0.1, "coordination": 5.9, "bond_A": 2.293, "bader_charge_e": 2.08}, {"what": "Gd", "depth_under_the_top_layer_A": 0.1, "distances_to_those_before_A": [4.19], "coordination": 5.8, "bond_A": 2.297, "bader_charge_e": 2.09}, {"what": "O vacancy", "depth_under_the_top_layer_A": -0.78, "distances_to_those_before_A": [2.56, 2.6]}]}, "in the second layer": {"search": "PET-MAD relaxed 797 starts, of which 0 left the phase, and r²SCAN+rVV10 relaxed 3. Of PET-MAD's starts, 1 came from the forms that like dopants or hosts take. The others ended +0.05 and +0.13 eV from this one.", "r²SCAN+rVV10_change_in_the_bonds_far_from_them_A": 0.0, "that_change_in_each_layer_from_the_top_A": [0.25, 0.13, 0.03, 0.01, 0.0, 0.0], "solution_energy_eV_per_Gd": {"r²SCAN+rVV10": 0.14, "r²SCAN": 0.134, "PBEsol": 0.13, "LDA": 0.137, "one-shot HSE06": 0.043, "methods_agree_on_the_sign": "yes"}, "change_from_the_undoped_film_in_the_top's_vacuum_over_the_bottom's_eV": {"r²SCAN+rVV10": -0.43, "r²SCAN": -0.43, "PBEsol": -0.38, "LDA": -0.38}, "the_film's_own_edges_eV": {"r²SCAN+rVV10": {"top": {"ionisation_energy": 6.2, "electron_affinity": 4.22}, "bottom": {"ionisation_energy": 6.63, "electron_affinity": 4.65}, "gap": 1.98}, "one-shot HSE06": {"top": {"ionisation_energy": 6.73, "electron_affinity": 2.46}, "bottom": {"ionisation_energy": 7.18, "electron_affinity": 2.91}, "gap": 4.28}}, "r²SCAN+rVV10_sites": [{"what": "Gd", "depth_under_the_top_layer_A": 3.27, "coordination": 6.9, "bond_A": 2.331, "bader_charge_e": 2.11}, {"what": "Gd", "depth_under_the_top_layer_A": 3.12, "distances_to_those_before_A": [3.81], "coordination": 7.9, "bond_A": 2.388, "bader_charge_e": 2.15}, {"what": "O vacancy", "depth_under_the_top_layer_A": 0.79, "distances_to_those_before_A": [2.48, 4.47]}]}, "in the middle": {"search": "PET-MAD relaxed 797 starts, of which 0 left the phase, and r²SCAN+rVV10 relaxed 3. Of PET-MAD's starts, 1 came from the forms that like dopants or hosts take. The others ended +0.03 and +0.06 eV from this one.", "r²SCAN+rVV10_change_in_the_bonds_far_from_them_A": 0.02, "that_change_in_each_layer_from_the_top_A": [0.0, 0.01, 0.05, 0.21, 0.11, 0.03], "solution_energy_eV_per_Gd": {"r²SCAN+rVV10": 0.3, "r²SCAN": 0.28, "PBEsol": 0.288, "LDA": 0.315, "one-shot HSE06": 0.279, "methods_agree_on_the_sign": "yes"}, "change_from_the_undoped_film_in_the_top's_vacuum_over_the_bottom's_eV": {"r²SCAN+rVV10": 0.12, "r²SCAN": 0.11, "PBEsol": 0.1, "LDA": 0.1}, "the_film's_own_edges_eV": {"r²SCAN+rVV10": {"top": {"ionisation_energy": 6.62, "electron_affinity": 4.56}, "bottom": {"ionisation_energy": 6.51, "electron_affinity": 4.44}, "gap": 2.06}, "one-shot HSE06": {"top": {"ionisation_energy": 7.17, "electron_affinity": 2.81}, "bottom": {"ionisation_energy": 7.06, "electron_affinity": 2.7}, "gap": 4.36}}, "r²SCAN+rVV10_sites": [{"what": "Gd", "depth_under_the_top_layer_A": 9.31, "coordination": 6.9, "bond_A": 2.33, "bader_charge_e": 2.1}, {"what": "Gd", "depth_under_the_top_layer_A": 9.31, "distances_to_those_before_A": [4.08], "coordination": 6.9, "bond_A": 2.325, "bader_charge_e": 2.1}, {"what": "O vacancy", "depth_under_the_top_layer_A": 10.16, "distances_to_those_before_A": [2.52, 2.5]}]}}, "r²SCAN+rVV10_structure_with_the_dopants_in_the_second_layer": {"cell_A": [[7.675, 0.0, 0.0], [7.675, 13.293, 0.0], [0.0, 0.0, 31.2]], "fractional_positions": {"O": "0.1642 0.8359 0.7762; 0.1718 0.3290 0.7746; 0.6634 0.3356 0.7744; 0.6638 0.0836 0.7744; 0.1686 0.0838 0.7740; 0.6828 0.8176 0.7680; 0.6862 0.5916 0.7675; 0.1305 0.5916 0.7672; 0.3323 0.6685 0.7254; 0.8337 0.4128 0.7254; 0.8325 0.1667 0.7248; 0.3261 0.9196 0.7248; 0.8349 0.9197 0.7247; 0.3409 0.4125 0.7246; 0.3360 0.1647 0.7240; 0.5233 0.7457 0.6797; 0.9913 0.5110 0.6795; 0.9866 0.7456 0.6794; 0.4970 0.5010 0.6769; 0.5018 0.9983 0.6761; 0.5013 0.2486 0.6755; 0.0029 0.2468 0.6754; 0.9996 0.0007 0.6749; 0.1722 0.8286 0.6276; 0.1678 0.3359 0.6255; 0.6657 0.0820 0.6246; 0.6620 0.3339 0.6245; 0.1709 0.0814 0.6244; 0.1754 0.5818 0.6233; 0.6634 0.8367 0.6230; 0.6576 0.5845 0.6230; 0.8395 0.9156 0.5747; 0.8348 0.1658 0.5747; 0.3298 0.9154 0.5746; 0.3318 0.1676 0.5745; 0.3323 0.4165 0.5737; 0.3299 0.6687 0.5735; 0.8354 0.4153 0.5729; 0.8346 0.6664 0.5721; 0.5008 0.9994 0.5246; 0.5018 0.2489 0.5240; 0.0010 0.2482 0.5237; 0.4991 0.5000 0.5237; 0.9995 0.0003 0.5237; 0.4989 0.7506 0.5234; 0.0011 0.4994 0.5233; 0.9993 0.7511 0.5232; 0.6663 0.0827 0.4738; 0.1687 0.0822 0.4736; 0.6669 0.3332 0.4736; 0.1671 0.3326 0.4736; 0.1667 0.8335 0.4734; 0.6659 0.8337 0.4733; 0.6664 0.5829 0.4733; 0.1669 0.5834 0.4732; 0.8338 0.1661 0.4236; 0.3336 0.4161 0.4234; 0.3337 0.1662 0.4234; 0.8339 0.4160 0.4233; 0.8331 0.6666 0.4232; 0.8334 0.9165 0.4232; 0.3333 0.6666 0.4231; 0.3333 0.9164 0.4231; 0.5006 0.2495 0.3731; 0.0002 0.2494 0.3731; 0.5003 0.4995 0.3730; 0.5002 0.9997 0.3730; 0.0002 0.4996 0.3730; 0.9999 0.9998 0.3729; 0.9999 0.7497 0.3728; 0.5002 0.7497 0.3728; 0.1670 0.3328 0.3224; 0.6669 0.3329 0.3224; 0.1670 0.5828 0.3223; 0.6669 0.5828 0.3223; 0.1669 0.0829 0.3223; 0.6667 0.0830 0.3223; 0.1667 0.8330 0.3223; 0.6667 0.8331 0.3222; 0.8338 0.4161 0.2735; 0.3335 0.4162 0.2735; 0.8335 0.1663 0.2735; 0.8335 0.6662 0.2735; 0.3334 0.1663 0.2735; 0.3335 0.6663 0.2735; 0.8335 0.9163 0.2734; 0.3334 0.9163 0.2734; 0.5003 0.4995 0.2238; 0.0002 0.4995 0.2238; 0.0002 0.7495 0.2238; 0.0001 0.2496 0.2238; 0.5003 0.2496 0.2238; 0.5003 0.7495 0.2238; 0.5001 0.9996 0.2238; 0.0001 0.9997 0.2238", "Ce": "0.4825 0.7553 0.7501; 0.0078 0.7550 0.7498; 0.0113 0.4882 0.7493; 0.5029 0.2480 0.7492; 0.9966 0.0036 0.7489; 0.0005 0.2485 0.7486; 0.4975 0.0025 0.7480; 0.5058 0.4957 0.7467; 0.3369 0.9151 0.6495; 0.8333 0.9151 0.6494; 0.3384 0.6636 0.6492; 0.3309 0.1683 0.6489; 0.8329 0.1677 0.6489; 0.3311 0.4174 0.6487; 0.6673 0.3336 0.5493; 0.6671 0.0832 0.5490; 0.1648 0.3340 0.5490; 0.1669 0.0828 0.5490; 0.6665 0.5823 0.5488; 0.1675 0.8326 0.5486; 0.6668 0.8332 0.5485; 0.1676 0.5832 0.5483; 0.5003 0.2496 0.4487; 0.0003 0.2495 0.4486; 0.0001 0.4996 0.4484; 0.0002 0.9997 0.4484; 0.5001 0.9998 0.4483; 0.5004 0.4995 0.4483; 0.5000 0.7497 0.4483; 0.0000 0.7499 0.4481; 0.3336 0.4161 0.3479; 0.8335 0.1663 0.3479; 0.3335 0.1663 0.3479; 0.8337 0.4161 0.3479; 0.8334 0.6663 0.3478; 0.3335 0.6663 0.3478; 0.3334 0.9164 0.3478; 0.8334 0.9164 0.3478; 0.6669 0.3329 0.2482; 0.1669 0.5829 0.2482; 0.1669 0.3329 0.2482; 0.6669 0.5829 0.2481; 0.1668 0.0830 0.2481; 0.6668 0.0830 0.2481; 0.6668 0.8329 0.2481; 0.1668 0.8330 0.2481", "Gd": "0.8328 0.4180 0.6489; 0.8341 0.6655 0.6439"}}, "run_times": ["a crystal's r²SCAN+rVV10 relaxation in VASP, with steps from PET-MAD (12 atoms): 352 s on 16 vCPUs (AMD EPYC).", "a search of the faces with the learned potential PET-MAD, 4 runs (72 to 144 atoms): 351 to 791 s each on 16 vCPUs (AMD EPYC, Intel Xeon).", "a film's r²SCAN+rVV10 relaxation in VASP, with steps from PET-MAD (72 atoms): 1,569 s on 16 vCPUs (AMD EPYC).", "a film's r²SCAN+rVV10 relaxation in VASP, with steps from PET-MAD, 16 runs (143 to 144 atoms): 1,056 to 5,824 s each on 32 vCPUs (AMD EPYC, Intel Xeon).", "a search of the dopants' sites with the learned potential PET-MAD, 12 runs (143 atoms): 435 to 934 s each on 32 vCPUs (AMD EPYC, Intel Xeon).", "a search of the dopants' sites with the learned potential PET-MAD, 3 runs (143 atoms): 27 to 31 s each on 8 vCPUs (Intel Xeon).", "a film's single points in VASP, in r²SCAN+rVV10, r²SCAN, PBEsol and the LDA, with Bader's charges by critic2, 4 runs (143 to 144 atoms): 5,672 to 7,949 s each on 32 vCPUs (AMD EPYC, Intel Xeon).", "a film's one-shot HSE06 single point in VASP, after one in r²SCAN+rVV10, 4 runs (143 to 144 atoms): 7,157 to 8,678 s each on 32 vCPUs (AMD EPYC, Intel Xeon).", "a crystal's single points in VASP, in r²SCAN+rVV10, r²SCAN, PBEsol and the LDA, with Bader's charges by critic2 (24 atoms): 555 s on 8 vCPUs (Intel Xeon).", "a crystal's one-shot HSE06 single point in VASP, after one in r²SCAN+rVV10, 2 runs (24 to 40 atoms): 281 to 790 s each on 16 vCPUs (AMD EPYC).", "a crystal's r²SCAN+rVV10 relaxation in VASP, with steps from PET-MAD (40 atoms): 1,020 s on 32 vCPUs (Intel Xeon).", "a crystal's single points in VASP, in r²SCAN+rVV10, r²SCAN, PBEsol and the LDA, with Bader's charges by critic2 (40 atoms): 700 s on 32 vCPUs (AMD EPYC).", "a crystal's single points in VASP, in r²SCAN+rVV10, r²SCAN, PBEsol and the LDA, with Bader's charges by critic2 (12 atoms): 230 s on 16 vCPUs (AMD EPYC).", "a crystal's one-shot HSE06 single point in VASP, after one in r²SCAN+rVV10 (12 atoms): 158 s on 8 vCPUs (AMD EPYC)."]}